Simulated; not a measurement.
{"formula": "Zr6SbN", "space_group": "R-3", "property": "Bader charges", "method": {"name": "r²SCAN, with Bader's analysis of the density", "program": "our DFT code", "known_error": "In our tests on over 100 crystals, our DFT code's and VASP's mean charges of an element differed by 0.01 e in the median, and by about 0.3 e at most, in perchlorates, where our DFT code's match a calculation with all the electrons."}, "notes": ["A Bader charge is not an oxidation state: in a salt it's usually smaller, and in an alloy it also counts how the atoms share the space.", "Our own script averages the atoms' charges, and gives any maximum of the density on a bond between two like atoms of a non-metal or metalloid to those atoms.", "Electrons between the atoms, as in an electride, count as an atom's unless the density has a maximum there.", "The values leave out spin–orbit coupling."], "structure": {"cell": {"a": 8.611, "c": 7.642}, "sites": [["Zr", "18f", 0.0808, 0.5016, 0.3214], ["Sb", "3a", 0, 0, 0], ["N", "3b", 0, 0, 0.5]], "relaxed_in": "r²SCAN", "starting_structure": "a calculated one from the Alexandria database"}, "values": {"mean_charges_e": {"Zr": 0.61, "Sb": -1.62, "N": -2.03}, "mean_basin_volumes_Å3": {"Zr": 20.0, "Sb": 31.3, "N": 12.4}}, "ground_state": {"method": "r²SCAN", "program": "our DFT code", "energy_above_hull_meV_per_atom": 92, "magnetic_order": "none"}, "run_times": {"this_property": ["Our DFT code, r²SCAN single point with Bader charges (8 atoms, 540 k-points): 34 s on 4 vCPUs (AMD EPYC)."]}}